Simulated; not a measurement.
{"formula": "Cu2FeSnS4", "space_group": "P-42m", "property": "lattice thermal conductivity", "of": {"temperature_K": 300}, "method": {"name": "the phonons' Boltzmann equation with three-phonon, four-phonon and isotope scattering but none by electrons or spins, and wave-like tunnelling between branches, on forces from r²SCAN", "program": "The DFT code, phono3py 4.13 and FourPhonon 1.3, with our own scripts for the force constants", "known_error": "In our test of r²SCAN near 300 K on 44 crystals that are bonded in three dimensions, it lay typically 13% above single crystals' measured values and 50% above polycrystals', and one in ten was off by a factor of 2. None of those was a metal or a magnet, or held hydrogen."}, "notes": ["The crystal is taken as perfectly ordered, and any mixing of its elements on one kind of site, as in a solid solution, would usually lower the conductivity, and greatly if their masses differ widely.", "The conductivity is a mean over directions, for the perfect lattice as it is at 0 K, whether or not that survives to this temperature.", "The force constants were fitted to the forces in 68 randomly displaced supercells, without the long-range forces of Born charges, which need a gap.", "The forces are those of the antiferromagnetic state that was calculated, at 0 K. Heat that the spins carry is left out, and so is their scattering of phonons. That scattering would lower the lattice's part, above all where the spins are disordered.", "In r²SCAN the crystal has no gap, or one of under 0.1 eV. Heat that electrons carry, which is most of a good metal's, is left out, and so is their scattering of phonons. In our test, InAs, InSb and black phosphorus, whose calculated gaps are under 0.1 eV, came within 13% of their measured conductivities. Cu, TiC and θ-TaN came within 15% of the lattice's part in published calculations that have that scattering, but W was 4 times as high. Al was about 2 to 3.5 times as high as published even without it. TiN, HfN, TaC and NbC, which were checked for their high values, were 4 to 9 times as high as published lattice parts.", "The strongest bonds set the cubic forces' share, which says little of a loosely held atom.", "The carriers' medians are weighted by the heat that each mode carries, and that of the free path needn't be the product of the other two. These medians follow whichever modes still carry the heat, so more scattering can raise them.", "Branches are counted from the lowest at each wavevector.", "The phonons' mesh has 1,331 wavevectors, and a listed mode's share of the heat is that of all its equivalent wavevectors together. The modes nearest Γ also stand for the longer waves that the mesh misses, so their shares, and those of the lowest frequencies, depend on the mesh. The four-phonon rates are sampled at random, so the lifetime and share of a mode that is scattered mostly that way can be far off.", "Tunnelling between branches is in the conductivity, and is left out of the shares of the heat and of the medians.", "The grains' walls are taken to scatter every phonon. The values by axis within one grain have the bulk crystal's tunnelling.", "The heat capacity and the diffusivity too are the vibrations' alone.", "The supercells' electrons are smeared by 0.2 eV, which weakens any anomaly that comes from the Fermi surface.", "Wavevectors q are in the reciprocal axes of the conventional cell.", "The values leave out spin–orbit coupling.", "The remaining notes are on the crystal's structure and ground state.", "r²SCAN can give a metal moments that are too large, or that the real one lacks, and can choose the wrong order."], "caution": "The crystal's structure or ground state is in some doubt; see the notes after the results.", "structure": {"cell": {"a": 5.442, "c": 5.313}, "sites": [["Cu", "2e", 0.5, 0, 0], ["Fe", "1b", 0.5, 0.5, 0.5], ["Sn", "1c", 0, 0, 0.5], ["S", "4n", 0.2613, 0.2613, 0.2358]], "relaxed_in": "r²SCAN", "starting_structure": "a calculated one from the Materials Project"}, "values": {"conductivity_W_per_m_K": 9.3, "conductivity_by_axis_W_per_m_K": {"a": 9.4, "b": 9.4, "c": 9.1}, "isotopically_pure_conductivity_W_per_m_K": 9.5, "conductivity_in_100_nm_grains_W_per_m_K": 4.0, "conductivity_by_axis_within_one_100_nm_grain_W_per_m_K": {"a": 4.1, "b": 4.1, "c": 3.8}, "frequency_below_which_heat_is_carried_in_100_nm_grains_cm-1": {"50%": 53, "90%": 95}, "percent_of_heat_by_the_lowest_three_branches_in_100_nm_grains": 77, "lattice_thermal_diffusivity_mm2_per_s": 4.9, "isochoric_heat_capacity_MJ_per_m3_K": 1.92, "heat_carriers": {"median_free_path_nm": 140, "median_speed_km_per_s": 2.3, "median_lifetime_ps": 57, "percent_of_heat_capacity_that_carries_half_the_heat": 0.53}, "frequency_below_which_heat_is_carried_cm-1": {"50%": 40, "90%": 74}, "percent_of_heat_by_frequency_cm-1": {"0 to 20": 15, "20 to 30": 19, "30 to 40": 11, "40 to 50": 22, "50 to 60": 14, "60 to 70": 8, "70 to 80": 3, "80 to 90": 3, "90 to 100": 1, "over 100": 4}, "percent_of_heat_by_branch": {"1": 38, "2": 29, "3": 23, "4": 2, "5": 1, "6": 2, "7 to 24": 6}, "modes_that_carry_the_most_heat": [{"branch": 3, "at": "q = (1/11, 0, 0)", "equivalent_wavevectors": 4, "frequency_cm-1": 26, "speed_km_per_s": 4.7, "lifetime_ps": 160, "percent_of_heat": 5.6}, {"branch": 3, "at": "q = (1/11, 0, 1/11)", "equivalent_wavevectors": 8, "frequency_cm-1": 40, "speed_km_per_s": 4.8, "lifetime_ps": 75, "percent_of_heat": 4.7}, {"branch": 1, "at": "q = (1/11, 0, 0)", "equivalent_wavevectors": 4, "frequency_cm-1": 16, "speed_km_per_s": 2.9, "lifetime_ps": 280, "percent_of_heat": 3.6}, {"branch": 1, "at": "q = (1/11, 0, 1/11)", "equivalent_wavevectors": 8, "frequency_cm-1": 16, "speed_km_per_s": 2.0, "lifetime_ps": 330, "percent_of_heat": 3.5}, {"branch": 2, "at": "q = (1/11, 0, 0)", "equivalent_wavevectors": 4, "frequency_cm-1": 17, "speed_km_per_s": 3.0, "lifetime_ps": 230, "percent_of_heat": 3.2}, {"branch": 3, "at": "q = (1/11, 1/11, 1/11)", "equivalent_wavevectors": 8, "frequency_cm-1": 51, "speed_km_per_s": 4.9, "lifetime_ps": 43, "percent_of_heat": 2.5}, {"branch": 2, "at": "q = (1/11, 0, 1/11)", "equivalent_wavevectors": 8, "frequency_cm-1": 24, "speed_km_per_s": 2.9, "lifetime_ps": 100, "percent_of_heat": 2.4}, {"branch": 3, "at": "q = (0, 0, 1/11)", "equivalent_wavevectors": 2, "frequency_cm-1": 26, "speed_km_per_s": 4.5, "lifetime_ps": 140, "percent_of_heat": 2.4}], "heat_capacity_weighted_anharmonic_linewidth_percent_of_frequency": 2.2, "cubic_forces_at_classical_thermal_displacements_percent_of_harmonic": 22, "four_phonon_percent_of_heat_carrying_phonons_scattering": 17, "tunnelling_percent_of_conductivity": 1}, "ground_state": {"method": "r²SCAN", "program": "dft", "energy_above_hull_meV_per_atom": 19, "magnetic_order": "antiferromagnetic"}, "notes_on_the_results": {"notes": ["The conductivity would be 21% higher without four-phonon scattering, and unchanged in the relaxation-time approximation.", "Our own correction for the longest sound waves, which phono3py's mesh samples poorly, gives 15% of the conductivity.", "By the fitted force constants, the lowest optical mode at Γ is 72 cm⁻¹, moving the atoms mostly along c, with 87% of its kinetic energy on Cu and 13% on S; and the lowest mode of the waves that double the cell, at M, is 57 cm⁻¹, moving the atoms mostly perpendicular to c, with 76% of its kinetic energy on Cu and 24% on S.", "A separate calculation of its harmonic spectrum, by frozen waves, found no imaginary mode at its own wavevectors.", "The remaining notes are on the crystal's structure and ground state.", "The ground state's bands, in r²SCAN, touch or overlap only slightly, and that functional can close a real gap."]}, "run_times": {"this_property": ["Drawing of randomly displaced supercells: 3 s on 4 vCPUs (Intel Xeon).", "r²SCAN single point, 72 runs (spin-polarised): from 64 s (64 atoms, 12 k-points) to 4.7 min (80 atoms, 36 k-points) on 16 vCPUs (AMD EPYC), summing to 2.8 h.", "phono3py and FourPhonon, phonon Boltzmann transport with three-phonon scattering and randomly sampled four-phonon processes, after a fit of force constants to given forces (8 atoms, 1,331 three-phonon q-points): 2.9 min on 16 vCPUs (AMD EPYC).", "Together these used 46 vCPU-hours."]}}